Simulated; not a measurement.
{"formula": "Tl2ScInO6", "space_group": "R3", "property": "spin–orbit splittings at the band edges", "method": {"name": "r²SCAN with spin–orbit coupling", "program": "dft", "known_error": "In our tests on 11 semiconductors with no atom heavier than tellurium, r²SCAN's split-off energies were typically 5% under the measured ones (in Carrier and Wei, arXiv:cond-mat/0403409), while its gaps are usually too narrow, and its spin splittings have had only one test against measurement (Sakano et al., arXiv:1205.3005)."}, "notes": ["The bands, and so the gap, were made self-consistent with spin–orbit coupling, with no atom moved.", "Coordinates of k are in the reciprocal axes of the conventional cell.", "The remaining notes are on the crystal's structure and ground state.", "The gap of an oxide of Zn, Cd, In or tetravalent Sn in r²SCAN is often half the real one."], "values": {"r²SCAN_gap_without_the_coupling_eV": 1.28, "r²SCAN_gap_with_the_coupling_eV": 1.26, "valence_top_at": "near k = (0, 0, 0.38)", "conduction_bottom_at": "Γ", "valence_spin_splitting_meV": 30, "valence_spin_splitting_coefficient_α_eV_Å": "under 0.05", "conduction_spin_splitting_meV": 0, "conduction_spin_splitting_coefficient_α_eV_Å": 0.06}, "structure": {"cell": {"a": 5.589, "c": 14.6}, "sites": [["Tl", "3a", 0, 0, 0], ["Tl", "3a", 0, 0, 0.4992], ["Sc", "3a", 0, 0, 0.2207], ["In", "3a", 0, 0, 0.7206], ["O", "9b", 0.0497, 0.3509, 0.288], ["O", "9b", 0.0549, 0.693, 0.7895]], "relaxed_in": "r²SCAN", "starting_structure": "a calculated one from the Alexandria database"}, "ground_state": {"method": "r²SCAN", "program": "dft", "energy_above_hull_meV_per_atom": 35, "magnetic_order": "none"}, "notes_on_the_results": {"notes": ["Without the coupling, neither edge is a threefold level that lies clear of the other bands, so no split-off energy is given.", "Spins at the valence edge: the band's two branches lie 30 meV apart. The edge lies 0.161 Å⁻¹ from Γ, where time reversal makes them meet, and 5.4 meV higher than the band there. Near Γ they have no splitting that is linear in k, or one with a coefficient under 0.05 eV Å. The fit gives about 0.044, which is too small to be resolved here.", "Spins at the conduction edge: the band's two branches lie within 1 meV of each other. Near Γ they part by 2αk, with a linear coefficient α of 0.06 eV Å across [0 0 1] and next to nothing along it. The spins circle round the point at right angles to k, in Rashba's pattern. Their component along any one axis makes up at most 50% of their squared length, with each direction of k weighted by its splitting squared. Rashba's pattern makes up 100% of the spins' squared length, with the same weights."]}, "run_times": {"this_property": ["r²SCAN+SOC single point with band energies (10 atoms, 4×4×4 k-mesh, with a search for the band edges over many further k-points): 18 s on 16 vCPUs (Intel Xeon)."]}}